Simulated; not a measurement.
{"formula": "C5H5CuN6O", "space_group": "P2_1/c", "property": "electric field gradients and quadrupole couplings", "method": {"name": "r²SCAN+rVV10", "program": "dft", "known_error": "In our tests on 74 crystals, 83 quadrupole couplings of various elements lay typically 10% from the measured ones, and within 25% four times in five, though small ones can be far off."}, "notes": ["The gradients are for atoms at rest. Vzz is the tensor's principal value of largest size. A coupling is the size of eQVzz/h, for the isotope's tabulated quadrupole moment Q (Stone, IAEA, INDC(NDS)-0833, 2021). A site's number counts its element's sites in the structure's order.", "Our tests had no ²H, and no ¹⁴N in a molecule. Where water or a CH₃, NH₃ or NH₄ group turns, a measured coupling is an average, and can be far smaller.", "The remaining notes are on the crystal's structure and ground state.", "r²SCAN makes azides too stable beside N₂. So an azide can seem stable though the real one would release energy by giving off N₂.", "r²SCAN+rVV10 puts Cu's and Ag's filled d levels too high, so such a compound's gap is typically 0.6 to 1.1 eV too narrow, and can close."], "caution": "Some of these results are doubtful; see the notes after them.", "values": {"sites": {"Cu": {"Vzz_1e21_V_per_m2": 4.31, "asymmetry": 0.08, "Vzz_axis": "at 43° to its shortest bond (to N)", "isotope": "63Cu", "quadrupole_coupling_size_MHz": 22.9, "highest_NQR_line_MHz": 11.5}, "C1": {"Vzz_1e21_V_per_m2": 3.2, "asymmetry": 0.83}, "C2": {"Vzz_1e21_V_per_m2": 3.17, "asymmetry": 0.67}, "C3": {"Vzz_1e21_V_per_m2": 3.04, "asymmetry": 0.84}, "C4": {"Vzz_1e21_V_per_m2": 3.47, "asymmetry": 0.26}, "C5": {"Vzz_1e21_V_per_m2": 2.38, "asymmetry": 0.55}, "O": {"Vzz_1e21_V_per_m2": -13.8, "asymmetry": 0.46, "isotope": "17O", "quadrupole_coupling_size_MHz": 8.52, "highest_NQR_line_MHz": 2.46}, "N1": {"Vzz_1e21_V_per_m2": -7.46, "asymmetry": 0.41, "isotope": "14N", "quadrupole_coupling_size_MHz": 3.69, "highest_NQR_line_MHz": 3.15}, "N2": {"Vzz_1e21_V_per_m2": 5.87, "asymmetry": 0.13, "isotope": "14N", "quadrupole_coupling_size_MHz": 2.9, "highest_NQR_line_MHz": 2.27}, "N3": {"Vzz_1e21_V_per_m2": -5.65, "asymmetry": 0.35, "isotope": "14N", "quadrupole_coupling_size_MHz": 2.79, "highest_NQR_line_MHz": 2.34}, "N4": {"Vzz_1e21_V_per_m2": -9.87, "asymmetry": 0.4, "isotope": "14N", "quadrupole_coupling_size_MHz": 4.88, "highest_NQR_line_MHz": 4.15}, "N5": {"Vzz_1e21_V_per_m2": 4.05, "asymmetry": 0.61, "isotope": "14N", "quadrupole_coupling_size_MHz": 2.0, "highest_NQR_line_MHz": 1.81}, "N6": {"Vzz_1e21_V_per_m2": 0.45, "asymmetry": 0.72, "isotope": "14N", "quadrupole_coupling_size_MHz": 0.221, "highest_NQR_line_MHz": 0.205}, "H1": {"Vzz_1e21_V_per_m2": 2.68, "asymmetry": 0.08, "isotope": "2H", "quadrupole_coupling_size_MHz": 0.186, "highest_NQR_line_MHz": 0.143}, "H2": {"Vzz_1e21_V_per_m2": 2.79, "asymmetry": 0.19, "isotope": "2H", "quadrupole_coupling_size_MHz": 0.193, "highest_NQR_line_MHz": 0.154}, "H3": {"Vzz_1e21_V_per_m2": 2.76, "asymmetry": 0.07, "isotope": "2H", "quadrupole_coupling_size_MHz": 0.191, "highest_NQR_line_MHz": 0.147}, "H4": {"Vzz_1e21_V_per_m2": 3.56, "asymmetry": 0.14, "isotope": "2H", "quadrupole_coupling_size_MHz": 0.246, "highest_NQR_line_MHz": 0.193}, "H5": {"Vzz_1e21_V_per_m2": 2.81, "asymmetry": 0.06, "isotope": "2H", "quadrupole_coupling_size_MHz": 0.194, "highest_NQR_line_MHz": 0.148}}}, "structure": {"cell": {"a": 5.403, "b": 5.385, "c": 24.987, "beta": 98.64}, "sites": [["Cu", "4e", 0.0694, 0.1943, 0.2106], ["C", "4e", 0.0097, 0.7316, 0.6419], ["C", "4e", 0.0965, 0.1063, 0.3982], ["C", "4e", 0.3187, 0.5343, 0.3799], ["C", "4e", 0.3301, 0.5671, 0.5472], ["C", "4e", 0.4245, 0.1313, 0.9194], ["O", "4e", 0.2273, 0.1337, 0.0545], ["N", "4e", 0.0986, 0.0145, 0.849], ["N", "4e", 0.1887, 0.5773, 0.7666], ["N", "4e", 0.2353, 0.7355, 0.5109], ["N", "4e", 0.3137, 0.155, 0.4294], ["N", "4e", 0.3769, 0.1289, 0.7067], ["N", "4e", 0.4079, 0.609, 0.7795], ["H", "4e", -0.0004, 0.5644, 0.9054], ["H", "4e", 0.0663, 0.7021, 0.4872], ["H", "4e", 0.1846, 0.7235, 0.1672], ["H", "4e", 0.3281, 0.6048, 0.0063], ["H", "4e", 0.4118, 0.7077, 0.374]], "relaxed_in": "r²SCAN+rVV10", "starting_structure": "a measured one from the Crystallography Open Database"}, "ground_state": {"method": "r²SCAN+rVV10", "program": "dft", "energy_above_hull_meV_per_atom": 271, "magnetic_order": "none"}, "notes_on_the_results": {"notes": ["Among the atoms of Cu, Vzz lies along 2 different directions.", "By Löwdin's projections, Cu's d orbitals hold 9.67 electrons, and dxy + dx²−y² − (dxz + dyz)/2 − dz² is +0.01, with z along the axis of Vzz. These counts move charge from anions to cations, so they compare only between sites with like neighbours, and to about 0.03 electron. A positive imbalance makes Vzz more positive, but uneven p orbitals, which aren't counted, often outweigh it.", "Where the asymmetry is near 1, Vzz's sign and axis say little.", "The remaining notes are on the crystal's structure and ground state.", "Its volume ends 8% smaller than in the measured structure from which it began. The calculation leaves out thermal and zero-point expansion."]}, "run_times": {"this_property": ["r²SCAN+rVV10 single point with electric field gradients (72 atoms, 60 k-points): 32 s on 16 vCPUs (AMD EPYC).", "r²SCAN+rVV10 single point (72 atoms, 60 k-points): 44 s on 16 vCPUs (AMD EPYC).", "Together these used 20 vCPU-minutes."]}}